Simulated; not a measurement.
{"formula": "SrAl12O19", "space_group": "P6_3/mmc", "property": "orbital make-up of the electronic states", "method": {"name": "r²SCAN, with Löwdin's projections of the states", "program": "our DFT code", "known_error": "In our tests on 61 crystals, our DFT code and VASP agreed within 0.05 eV on a centre and 1 point on a share nine times in ten, but another choice of orbitals often changes a share by 10 to 60% of itself, and typically moves a centre by 0.1 eV, or by 0.3 for an early metal's d and 0.7 for a metal's p."}, "notes": ["Our DFT code projects the states on free atoms' orbitals, made orthogonal by Löwdin's method, and our own script averages over energy, so counts and shares are approximate.", "A shell's centre is the mean energy of the middle 80% of its filled states, over all its element's atoms, and its marks are the means around their 10% and 90% points. Its count includes its share of the bonds, so a formally empty shell has one too.", "What a shell has below the lowest energy that is counted, as in the 2s bands of N, O and F, is left out, so its count can be short.", "Energies are from the valence-band top, and states are counted down to −12 eV. A shell may have gaps between its marks, so its centre is a mean and needn't be a level. Weight in a distant band can pull a mark far out, and the centre too.", "The shares of the highest filled and the lowest empty state are means over any states that are degenerate with them. Those within 0.3 eV can differ, since a flatter band nearby can outweigh that state.", "The empty d shell of Sr is projected on for the shares, and not for the counts.", "The d shell of Sr is wide enough to take in part of the neighbours' states, so its weight in the filled states can be too high.", "The remaining notes are on the crystal's structure and ground state.", "The gap in r²SCAN is typically 20 to 30% too narrow, by our tests."], "caution": "Some of these results are doubtful; see the notes after them.", "structure": {"cell": {"a": 5.572, "c": 21.921}, "sites": [["Sr", "2c", "1/3", "2/3", 0.25], ["Al", "2a", 0, 0, 0], ["Al", "2b", 0, 0, 0.25], ["Al", "4f", "1/3", "2/3", 0.5284], ["Al", "4f", "1/3", "2/3", 0.6906], ["Al", "12k", 0.1682, 0.3364, 0.1088], ["O", "4e", 0, 0, 0.1496], ["O", "4f", "1/3", "2/3", 0.0543], ["O", "6h", 0.8184, 0.6368, 0.25], ["O", "12k", 0.1548, 0.3096, 0.552], ["O", "12k", 0.4976, 0.9952, 0.1482]], "relaxed_in": "r²SCAN", "starting_structure": "a calculated one from the Materials Project"}, "values": {"filled_shells": {"Al 3p": {"electrons_per_atom": 0.7, "centre_eV": -4.27, "lower_mark_eV": -6.4, "upper_mark_eV": -2.1}, "O 2p": {"electrons_per_atom": 5.2, "centre_eV": -3.08, "lower_mark_eV": -6.1, "upper_mark_eV": -0.8}}, "shares_within_0.3_eV_of_the_valence_band_top_percent": {"O 2p": 97, "Sr 4d": 1, "the rest": 2}, "shares_within_0.3_eV_of_the_conduction_band_bottom_percent": {"Al 3p": 9, "O 2p": 6, "the rest": 85}, "shares_of_the_highest_filled_state_percent": {"O 2p": 99, "the rest": 1}, "shares_of_the_lowest_empty_state_percent": {"Al 3p": 5, "O 2p": 3, "the rest": 92}}, "ground_state": {"method": "r²SCAN", "program": "our DFT code", "energy_above_hull_meV_per_atom": 0, "magnetic_order": "none"}, "notes_on_the_results": {"notes": ["The rest of the states lies in shells that aren't named, such as most elements' outer s, or in no orbital, as between the atoms. At the conduction-band bottom it is so large that the named shells are a poor description. Most metals' empty p shells aren't projected on, so their neighbours' counts and shares take in part of that weight."]}, "run_times": {"this_property": ["Our DFT code, r²SCAN single point with density of states, 2 runs (64 atoms, 75 k-points, 432-point k-mesh for the density of states): 45 s each on 16 vCPUs (AMD EPYC).", "Of these, the runs added for the analysis of the shells used 12 vCPU-minutes.", "Of these, the runs added for the analysis of the band edges used 12 vCPU-minutes."]}}